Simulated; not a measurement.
{"formula": "La2Fe12P7", "space_group": "Pm", "property": "magnetic ground state among collinear orders", "method": {"name": "r²SCAN", "program": "dft", "known_error": "On metals of V to Ni other than oxides and halides in our tests, it told rightly whether a magnet has a net moment or is an antiferromagnet in 82 of 96, made strong magnets' net moments 14% too large on average, and gave moments to 13 of 22 that have no magnetic order. Its competing phases and elements may have used any of our builds. Put on one zero, their energies agreed within 0.13 meV per atom in nine of ten, but about one magnetic run in fifty ended in another state."}, "notes": ["The moments are spins alone, and a site's is that within a sphere whose radius is about 0.4 of its atom's shortest bond.", "A label such as Fe1 counts that element's sites, in the structure's order.", "The polarisation is averaged over about 0.1 eV.", "Moments that are too large can reverse the polarisation's sign, as they do in iron.", "r²SCAN puts the magnetic metals Cr, Fe and Co too low in energy beside many of their compounds, so one that has been made can seem unstable, most of all where that element is among its competing phases.", "In our tests r²SCAN made most magnetic metals' net moments too large, a few by over half. A weak moment can be several times too large, and even a large one may not be real."], "caution": "Some of these results are doubtful; see the notes after them.", "structure": {"cell": {"a": 9.376, "b": 3.663, "c": 9.564, "beta": 119.26}, "sites": [["La", "1a", 0, 0, 0], ["La", "1b", 0.3311, 0.5, 0.6591], ["Fe", "1a", 0.0884, 0, 0.3731], ["Fe", "1a", 0.2852, 0, 0.8959], ["Fe", "1a", 0.3998, 0, 0.2158], ["Fe", "1a", 0.6202, 0, 0.703], ["Fe", "1a", 0.7697, 0, 0.172], ["Fe", "1a", 0.8194, 0, 0.6065], ["Fe", "1b", 0.0562, 0.5, 0.7612], ["Fe", "1b", 0.2352, 0.5, 0.2847], ["Fe", "1b", 0.5615, 0.5, 0.1395], ["Fe", "1b", 0.5835, 0.5, 0.4682], ["Fe", "1b", 0.708, 0.5, 0.9426], ["Fe", "1b", 0.8863, 0.5, 0.4253], ["P", "1a", 0.0689, 0, 0.6149], ["P", "1a", 0.3804, 0, 0.4457], ["P", "1a", 0.5528, 0, 0.9227], ["P", "1a", 0.6734, 0, 0.3416], ["P", "1b", 0.2693, 0.5, 0.0414], ["P", "1b", 0.7922, 0.5, 0.7446], ["P", "1b", 0.9382, 0.5, 0.2092]], "relaxed_in": "r²SCAN", "starting_structure": "a calculated one from the Alexandria database"}, "values": {"magnetic_order": "ferrimagnetic", "kind_of_order_is_decided_in_this_method": true, "net_moment_μB_per_formula_unit": 0.02, "magnetisation_T": 0.001, "site_moments_μB": {"Fe1": 2.58, "Fe2": -2.38, "Fe4": -2.59, "Fe3": 2.28, "Fe6": -2.21, "Fe5": 1.59, "Fe7": -2.44, "Fe11": -2.11, "Fe8": 2.5, "Fe9": 2.92, "Fe10": -2.89, "Fe12": 2.74, "P6": 0.03}, "spin_polarisation_at_fermi_level_percent": 6, "list_of_orders": [{"order": "the ground state's order (spins opposed in 1/3 of the Fe–Fe pairs at 2.60 Å, 1/6 at 2.68 Å, none at 2.72 Å and 2/3 at 2.74 Å)", "energy_meV_per_magnetic_atom": -53}, {"order": "spins opposed in 1/3 of the Fe–Fe pairs at 2.60 Å, half at 2.68 Å, 1/3 at 2.72 Å and 1/3 at 2.74 Å", "energy_meV_per_magnetic_atom": -22}, {"order": "spins opposed in all of the Fe–Fe pairs at 2.60 Å, half at 2.68 Å, none at 2.72 Å and none at 2.74 Å", "energy_meV_per_magnetic_atom": -21}, {"order": "spins opposed in none of the Fe–Fe pairs at 2.60 Å, none at 2.68 Å, all at 2.72 Å and all at 2.74 Å", "energy_meV_per_magnetic_atom": -4.8}, {"order": "parallel spins", "energy_meV_per_magnetic_atom": 0}]}, "ground_state": {"method": "r²SCAN", "program": "dft", "energy_above_hull_meV_per_atom": 91}, "notes_on_the_results": {"notes": ["By their coarse meshes of k-points, the list's energies can be several meV off.", "The crystal's relaxation began in space group P-6 with 21 atoms in the primitive cell, and didn't keep that symmetry.", "Spins are parallel out to 2.68 Å, and opposed in all of the Fe11–Fe5 pairs at 2.69 Å and in none of the Fe6–Fe7 pairs at 2.69 Å.", "This is the lowest state found from 100 collinear starts. The list's distances and energies, per Fe, are from rougher runs with fewer k-points, on one structure from earlier in the search, far from the final one. With the two compared states relaxed and with the full k-points, this state lies 45 meV per Fe below parallel spins. The list leaves out further states, from +6.5 up.", "By our own fit to the orders' energies, the couplings compete. So a non-collinear order, which this search leaves out, is likely to be lower."]}}